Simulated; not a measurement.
{"formula": "AsSF", "space_group": "P2_1/m", "property": "point defect", "of": {"defect": "interstitial F"}, "method": {"name": "r²SCAN+rVV10 supercell at one k-point, searched from several starting structures in PBEsol, corrected for its size, and set against HSE06's band edges", "program": "VASP 6.6.1, with our DFT code for the band edges and the permittivity, and pydefect 0.10.1 for the correction", "known_error": "This sort of defect wasn't checked systematically, but donors' levels deeper than 0.1 eV were 0.4 eV from measured ones on average, and anion vacancies' 0.6 eV, and localised holes were up to 0.8 eV too deep; formation energies were 0.5 eV off for Schottky and Frenkel pairs, nearly all in halides, and a like calculation of neutral oxygen vacancies was 0.8 eV off."}, "notes": ["Charges from +1 to −1 were calculated, in a supercell of 48 atoms whose images lie 10.4 Å apart. There, at one mean-value k-point, away from Γ, VASP relaxed nine defect structures with PBEsol, and then, with r²SCAN+rVV10, the best at each charge that the defect held. A relaxation stops, often at its first step in the second functional, once it is predicted to gain under 4 meV more in the first or 8 meV in the second, and that gain is counted. One that runs out of steps may have up to 50 meV left. The size correction (after Kumagai and Oba) uses a static permittivity of 3.9 to 9.7 by axis.", "The remaining notes are on the crystal's structure and ground state.", "The gap in r²SCAN+rVV10 is typically 20 to 30% too narrow, by our tests."], "caution": "Some of these results are doubtful; see the notes after them.", "structure": {"cell": {"a": 4.668, "b": 3.266, "c": 8.117, "beta": 92.7}, "sites": [["As", "2e", 0.2366, 0.25, 0.1702], ["S", "2e", 0.764, 0.25, 0.6393], ["F", "2e", 0.6166, 0.25, 0.1407]], "relaxed_in": "r²SCAN+rVV10", "starting_structure": "a calculated one from the Alexandria database"}, "values": {"host_band_gap_eV": 3.45, "stable_charges": [1, 0, -1], "transition_levels": [{"charges": "+1/0", "above_valence_band_eV": null, "below_conduction_band_eV": null}, {"charges": "0/-1", "above_valence_band_eV": 1.14, "below_conduction_band_eV": 2.31, "kind": "hole localised at the defect"}], "formation_energy_with_fermi_level_at_valence_band_top_eV": {"+1": 0.45, "0": 1.37, "-1": 2.5}, "formation_energy_with_fermi_level_in_mid_gap_eV": 0.78, "growth_for_these_energies": {"favours_the_defect": "most", "chemical_potentials_from_elements_at_0_K_eV": {"F": -2.92}, "in_equilibrium_with": ["the phases into which the crystal would decompose, in its place", "elemental S", "solid AsF₃ from the Materials Project", "solid As₂S₃ from the Materials Project"]}, "opposite_growth": {"chemical_potentials_from_elements_at_0_K_eV": {"F": -3.02}, "in_equilibrium_with": ["the phases into which the crystal would decompose, in its place", "solid AsF₃ from the Materials Project", "solid As₂S₃ from the Materials Project", "solid As₄S₄ from the Materials Project"], "adds_to_formation_energy_eV": 0.1}, "unpaired_electrons": {"+1": 0, "0": 1, "-1": 0}}, "ground_state": {"method": "r²SCAN+rVV10", "program": "our DFT code", "energy_above_hull_meV_per_atom": 54, "magnetic_order": "none"}, "notes_on_the_results": {"notes": ["Aligned by the mean electrostatic potential, HSE06's valence-band top lies 0.31 eV below r²SCAN+rVV10's, and its conduction-band bottom 0.32 eV above r²SCAN+rVV10's, whose gap is 2.82 eV with the supercell's settings. Unless it is said below, a deep level stays put while those edges move, so its depth changes by that edge's shift.", "The level (+1/0) isn't settled, since if the localised hole comes out too deep, it comes out too near the valence band. The crossing (+1/−1) doesn't depend on that, and lies 1.03 eV above the valence-band top. At the level (0/−1) the hole is localised on a single S (one with 2 As neighbours). Its energy is taken from the orbital that it empties, in the distorted cell with that orbital filled, since r²SCAN would spread it out, and moves with the valence-band top from r²SCAN to HSE06. In our tests holes that spread this far over their neighbours came out 0.2 to 0.3 eV too deep in a cell of the usual size.", "At a charge of −1, it has 1 As at 1.78 Å, and one S atom has moved 0.8 Å away from it. At a charge of +1, it has 1 As at 1.70 Å, and one F atom has moved 1.1 Å off its site. At a charge of 0 the defect has the localised hole. 37% of its orbital is on one S, with 13% on one As, 8% on another S and 8% on one F, up to 4.4 Å away. The first S's 2 bonds to As, of 2.20 to 2.38 Å, change by between −0.02 and +0.17 Å. Another bond of 2.22 Å, between one As and one F, shortens by 0.37 Å. Farther out, two F at 4.59 to 5.69 Å move most, by 0.40 Å.", "These energies put the crystal 54 meV per atom above its competing phases of other formulas, so it is taken as level with them, which narrows the chemical potentials' range or fixes them. From its element at 0 K, whatever else that would form, it costs 2.92 eV less.", "The following capture's numbers are only for information, and aren't settled, since the carrier is loosely trapped, and in GaN such a one's emission came out 0.8 eV too low. At a charge of 0 the defect can capture an electron from the conduction-band bottom, which frees 2.31 eV. The atoms then move, by 6.1 amu^½ Å in mass-weighted distance, and give 0.52 eV to phonons, so the emission peaks at 1.79 eV. Of that relaxation, 0.22 eV is the correction for the cell's size, mostly for the ions' polarisation beyond it. The motion and its forces are only those within the cell. By the forces that set off that motion, the phonons' mean energy is 39 meV, and so the Huang–Rhys factor is 14. That makes the band 0.34 eV wide at half its height in the cold, and 0.42 eV at 300 K. The two states' parabolas cross 1.5 eV up, which is the classical barrier to capture without light. Any error in HSE06's gap passes into these energies.", "At a charge of +1 at least one starting structure didn't settle, or rearranged the whole cell, and is left out.", "These numbers aren't settled, and are only for information. Counted from the valence-band top, the runs put the level (+1/0) at 0.92 eV.", "F₂ is taken as no richer than at 1000 K and 1 bar, and all else is at 0 K. With the Fermi level less than 0.94 eV below the conduction-band bottom its energy is below zero, so it would form until it had pushed the Fermi level back. No growth is in equilibrium with so unstable a crystal. Its own atoms' chemical potentials are on average 0.05 eV higher than those that are used, and one element's may be many times that, which would shift the formation energies, but not the levels.", "The charge 0 is stable by only 0.11 eV, which is within this method's error, so it may not be stable at all. Only its likeliest places were calculated, so a lower one may have been missed. Only the nearest neighbours are listed, so longer bonds may be left out. HSE06 often makes so wide a gap too narrow, by a few tenths of an eV or, in the widest, by over 2 eV, so levels may lie further from one edge or both than is given, and one just inside the true gap may be missed. The edges' error also passes into the formation energies of charged states, and of those with a shallow or localised carrier.", "The remaining notes are on the crystal's structure and ground state.", "The crystal's relaxation began in space group P-1 with 6 atoms in the primitive cell, and ended within 0.03 Å of the higher symmetry of space group P2_1/m.", "Started from a learned potential's guess instead, DFT relaxes the crystal into another form, with space group C2/m and 20.57 Å³ per atom, which is 5 meV per atom lower."]}, "run_times": {"this_property": ["Our DFT code, r²SCAN single point, 2 runs (6 atoms): 9 s (80 k-points) and 17 s (324 k-points) on 4 vCPUs (AMD EPYC).", "Our DFT code, r²SCAN single point with band energies, 3 runs (6 atoms, 80 k-points): from 10 s (bands at 75 k-points) to 12 s (bands at 60 k-points) on 4 vCPUs (AMD EPYC), summing to 33 s.", "Our DFT code, HSE06 single point with band energies (6 atoms, 80 k-points, bands at 6 k-points): 47 s on 16 vCPUs (AMD EPYC).", "Our DFT code, r²SCAN single point with band energies (6 atoms, 144 k-points, bands at 4 k-points): 13 s on 4 vCPUs (Intel Xeon).", "Our DFT code, r²SCAN DFPT Γ-point phonons, permittivity and Born charges with their ground state (6 atoms, 120 k-points, further k-points of its own for the field's response): 19 s on 16 vCPUs (AMD EPYC).", "pydefect, finite-size charge corrections, 15 runs: 1 to 3 s each on 4 vCPUs (AMD EPYC), summing to 27 s.", "Its runs, timed or not, include those on the perfect crystal, and any on an element, but not those behind its hull of competing phases."]}}